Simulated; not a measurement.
{"formula": "ScRh", "space_group": "Pm-3m", "property": "surface energy and work function", "of": {"face": "(1 0 0)", "termination": "half a plane of Rh, with Sc at 1.61 Å beneath it as cut"}, "method": {"name": "r²SCAN on a slab", "program": "dft", "known_error": "In our r²SCAN tests, work functions were 0.2 eV too low on average and up to 0.7 (37 faces of 16 crystals), and five elements' mean surface energies within 21% of measurement; compounds' are untested."}, "notes": ["The surface stress is rough: in our test on one face of a metal, it went from 0.8 to 1.9 N/m with the mesh and the thickness.", "The cut leaves half of one plane on each side, and a face that ends in a whole plane can have very different values.", "The cut breaks 38.8 Sc–Rh (2.78 Å), 29.1 Rh–Rh (3.21 Å) and 9.7 Sc–Sc (3.21 Å) bonds per nm², for the two new faces together.", "The slab is bare and stoichiometric. A learned potential (PET-OMat) chose its cut and starting positions, from which r²SCAN relaxed it. A reconstruction may have been missed, and no other thickness was tried."], "structure": {"cell": {"a": 3.21}, "sites": [["Sc", "1a", 0, 0, 0], ["Rh", "1b", 0.5, 0.5, 0.5]], "relaxed_in": "r²SCAN", "starting_structure": "a measured one from the Crystallography Open Database", "slab": {"atoms": 20, "thickness_A": 16.1, "surface_cell": {"a": 4.54, "b": 4.54, "gamma": 90.0}}}, "values": {"surface_energy_J_per_m2": 2.11, "work_function_eV": 3.53, "tensile_surface_stress_averaged_over_directions_N_per_m": 0.5, "outer_atoms_move_out_from_slab_middle_A": {"Rh": -0.34}}, "ground_state": {"method": "r²SCAN", "program": "dft", "energy_above_hull_meV_per_atom": 0, "magnetic_order": "none"}, "notes_on_the_results": {"notes": ["Another cut of this face gives 2.36 J/m², as the mean of its two sides.", "Another cut of this face gives 2.25 J/m²."]}, "run_times": {"this_property": ["The learned potential PET-OMat, first guess at the structure, which DFT may not use (2 atoms): 9 s on 4 vCPUs (AMD EPYC).", "The learned potential PET-OMat, screening and relaxations of candidate slabs, 3 runs (at most 112 atoms): from 17 s (1 face) to 34 s (7 faces) on 16 vCPUs, summing to 70 s.", "r²SCAN relaxation in a fixed cell, 6 runs (cell with vacuum): from 14 s (10 atoms, 144 k-points, 4 steps) to 36 s (32 atoms, 40 k-points, 5 steps) on 16 vCPUs (AMD EPYC), summing to 2.0 min.", "r²SCAN single point, 4 runs (cell with vacuum): from 17 s (20 atoms, 144 k-points) to 38 s (32 atoms, 84 k-points) on 16 vCPUs (AMD EPYC), summing to 92 s.", "r²SCAN single point, 7 runs: from 10 s (2 atoms, 6,069 k-points) to 46 s (16 atoms, 144 k-points, cell with vacuum) on 4 vCPUs (AMD EPYC), summing to 3.0 min.", "Together these used 88 vCPU-minutes.", "These runs were for 6 cuts of its faces together."]}}